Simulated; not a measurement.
{"formula": "MnGa4O8", "space_group": "C2/m", "property": "band gap and magnetic moments under pressure", "method": {"name": "r²SCAN+U (U = 1.7 eV on Mn), from cells of slightly less and more volume with the shape and atoms relaxed, at 0 K", "program": "dft", "known_error": "In our tests of r²SCAN on nine mostly stiff crystals without moments, the gap's dE/d ln V was on average 1.0 eV from the measured one and its dE/dP 7 meV per GPa, though a soft crystal's error per GPa can be many times that, and those tests say nothing of a magnet's slopes."}, "notes": ["The remaining notes are on the crystal's structure and ground state.", "In our tests on oxides, the gap in r²SCAN with a U missed measured ones by 0.5 eV on average, and was about as often too wide as too narrow.", "r²SCAN+U can choose the wrong magnetic order, or give one to a crystal that really has none."], "caution": "Some of these results are doubtful; see the notes after them.", "structure": {"cell": {"a": 12.173, "b": 3, "c": 9.39, "beta": 124.56}, "sites": [["Mn", "2a", 0, 0, 0], ["Ga", "4i", 0.2415, 0, 0.6395], ["Ga", "4i", 0.4647, 0, 0.2835], ["O", "4i", 0.1104, 0, 0.6968], ["O", "4i", 0.1601, 0, 0.2186], ["O", "4i", 0.3543, 0, 0.5368], ["O", "4i", 0.4398, 0, 0.07]], "relaxed_in": "r²SCAN+U (U = 1.7 eV on Mn)", "starting_structure": "a calculated one, made by putting other elements into a structure from the Materials Project or the Crystallography Open Database and relaxing it with the learned potential PET-OMat"}, "values": {"gap_slope_with_pressure_meV_per_GPa": null, "gap_slope_with_log_volume_eV": null, "least_direct_gap_slope_with_log_volume_eV": -3.55, "log_moment_slope_with_log_volume": 0.32, "hydrostatic_bulk_modulus_GPa": 156}, "ground_state": {"method": "r²SCAN+U", "program": "dft", "energy_above_hull_meV_per_atom": 4, "band_gap_eV": 2.03, "magnetic_order": "ferromagnetic", "kind_of_order_is_decided_in_this_method": false}, "notes_on_the_results": {"notes": ["With 2% less and more volume (steps of 0.02 in ln V), and the shape and atoms relaxed, in the same magnetic order, the pressure changes by +3.14 and −3.11 GPa, which is a bulk modulus of 156 GPa. Each 1% of volume changes a by 0.63%, b by 0.17% and c by 0.19%, and the angles too.", "The r²SCAN+U gap changes by +74 meV when squeezed and by −84 meV when stretched. Those make no single slope, as the top of the valence bands moves to another k-point when stretched. The squeezed side alone gives a dE/d ln V of −3.70 eV and the stretched side −4.18, and neither counts as a result.", "The least direct gap changes by +74 meV when squeezed and by −68 meV when stretched, so its dE/d ln V is −3.55 eV and its dE/dP is 22.7 meV per GPa.", "The integral of the spin density's size, which is 0.26 μB per atom, changes by −0.60% when squeezed and by +0.70% when stretched, so d ln m/d ln V is 0.32. The net moment doesn't change.", "The remaining notes are on the crystal's structure and ground state.", "The magnetic order is undecided, since the lowest states are too close to rank with confidence."]}, "run_times": {"this_property": ["r²SCAN+U relaxation in a fixed cell, 9 runs (13 atoms, 300 k-points, spin-polarised): from 24 s (3 steps) to 43 s (5 steps) on 16 vCPUs (AMD EPYC), summing to 4.8 min.", "r²SCAN+U single point with band energies, 3 runs (13 atoms, 300 k-points, bands at 67 k-points, spin-polarised): 12 to 18 s each on 16 vCPUs (AMD EPYC), summing to 47 s.", "Together these used 89 vCPU-minutes."]}}